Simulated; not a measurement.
{"material": "amorphous SiO₂/largely crystalline HfO₂ with an oxide layer of Ge, at 3.6×10¹⁴ cations/cm²", "family": "thinner and thicker dipole layers between amorphous silica and largely crystalline hafnia", "design": {"dopant": "Ge", "codopant": null, "share": 50, "cations": 4}, "added_cations_1e14_per_cm2": {"Ge": 3.63}, "method": "Learned potentials made this structure. NEP89 quenched the two films, and PET-MAD relaxed them, and then, with every mass set to 25 u, melted the middle of the stack at 5000 K, held it at 3200 K for 4.5 ps, cooled it to 1400 K in 9 ps and then to 100 K, and relaxed it. r²SCAN at 500 eV (PAW, Γ point, dipole correction) then relaxed it for up to 12 steps, towards 0.12 eV/Å. Atoms tagged 0 stayed where the potentials put them, and those tagged 2 moved as one body. The undoped stacks' and crystalline oxides' values were calculated beforehand in the DFT code, with the same PAW files. A threshold shift is the vacuum step of a blank, which is the same stack with a layer of HfO₂, less this stack's. The blank's layer has as many cations as this one. What HSE06 adds to the blank is taken from a blank with eight. No cell was tested for whether bonds still join the silica to the hafnia.", "check_against_measurements": "At this dose the method failed its check. With La, Al and Y, mean shifts from the blank were 0.165 V off, where predicting no shift gives 0.166, though the three came out in the measured order. From the stack with no layer, which wasn't the check's zero, they were 0.05 V off. The measured values were interpolated or scaled from other doses, and the other elements and quantities are unchecked at this one. No measured shift was compared for Ge.", "limits": "There is no silicon channel, gate metal or fixed charge, and the layer was put at the interface by hand. The potentials have no explicit long-range electrostatics. PET-MAD's energies favour large dipoles more than r²SCAN's do, so it probably exaggerates differences between layers. The slab's free faces can set its gap. The melt's height is fixed by an assumed volume for each oxide, which the added thickness mostly repeats.", "note": "This is one small glass. Its step scatters from glass to glass by 0.6 to 1.2 V, depending on the layer, so only the mean of many is a prediction. A state's shares are as the DFT code divides it among the atoms, and another division would give other shares.", "zero_of_the_shifts": "The blank only adds HfO₂ to HfO₂, which should shift nothing, yet its vacuum step lies 0.21 ± 0.05 V from that of the stack with no layer, for an unknown cause. So the zero of these shifts is unsure by about that much, and those from the blank were mostly more negative than the measured ones.", "threshold_shift_of_all_cells_V": {"mean": 0.013, "standard_error": 0.075, "cells": 125, "mean_from_the_stack_with_no_layer": 0.232}, "r2SCAN": {"vacuum_step_hafnia_less_silica_eV": -0.862, "slab_gap_eV": 3.561, "highest_filled_state_shares": {"Si": 0.0, "O": 0.95, "Hf": 0.05, "Ge": 0.0}, "lowest_empty_state_shares": {"Si": 0.01, "O": 0.47, "Hf": 0.4, "Ge": 0.12}, "threshold_shift_V": -0.794, "largest_force_left_eV_per_angstrom": 0.106, "dopants": {"Ge": {"effective_coordination_number": 4.12, "oxygen_bond_angstrom": 1.783, "share_of_its_oxygens_on_Si": 0.06, "share_of_its_oxygens_on_Hf": 0.88}}, "Si_O_Si_bridges": 47, "oxygens_on_one_Si": 2, "O_O_bonds": 0}, "structure_from_the_learned_potentials": {"cell_angstrom": [10.5, 10.5, 28.0], "elements": "Si O O Si O O Si O O O O O O O O O O O Si Si O Si O O O O Si Si O O Si O O Si Si O Si O Si Si O O O O Si Si O O O O O O O Si Si O O O Si Si Si O O Si O O O Si O O O Si O O O O Hf O O O O Hf O O O O Hf O O O O O O Hf O Hf O O Hf O O O O Hf Hf Hf Hf Hf O Hf Hf Hf Hf O Hf Hf Hf O Hf O O O O Hf O Hf O O O O O O O O O O Hf O O Hf O Hf O O Ge O O O O O Ge O O Ge O Ge", "tags": "001001101000110110010000100110111011001001111000011011011100100101110101111211211112112222121222212212221121211121221122111221112212122211222112111111111111", "positions_angstrom": [[9.808, 4.388, 6.084], [6.827, 3.411, 7.878], [9.822, 6.747, 12.142], [0.954, 9.727, 6.532], [6.502, 7.398, 5.536], [4.921, 6.923, 9.982], [3.026, 4.514, 9.251], [2.878, 5.903, 8.44], [8.571, 7.601, 9.878], [0.759, 0.532, 5.546], [5.803, 4.938, 6.088], [9.678, 7.114, 7.54], [5.639, 5.636, 12.332], [4.398, 1.285, 11.651], [9.866, 4.404, 7.699], [2.997, 8.368, 9.203], [9.75, 1.333, 12.008], [4.779, 7.23, 7.373], [6.358, 0.833, 6.52], [8.704, 0.311, 11.266], [8.28, 4.0, 5.69], [10.03, 7.358, 5.976], [0.396, 3.266, 5.592], [7.738, 0.859, 7.418], [6.108, 4.678, 10.08], [0.888, 8.255, 5.85], [6.811, 3.658, 6.282], [9.664, 7.992, 11.033], [2.874, 7.709, 11.795], [4.859, 0.7, 7.236], [0.031, 4.092, 9.112], [0.623, 8.29, 10.393], [6.264, 3.024, 12.437], [3.263, 0.778, 7.67], [5.822, 3.441, 9.106], [3.519, 4.864, 10.781], [3.914, 7.117, 8.716], [10.159, 9.804, 7.554], [5.971, 1.741, 11.48], [6.037, 6.415, 6.731], [4.265, 3.652, 8.697], [0.092, 3.967, 12.243], [6.092, 2.079, 9.905], [1.624, 3.803, 9.044], [5.0, 5.576, 10.863], [0.844, 1.93, 6.396], [7.196, 6.24, 7.89], [6.655, 10.052, 5.539], [10.175, 5.834, 5.41], [1.792, 2.075, 11.365], [10.196, 5.371, 10.058], [2.39, 1.992, 6.96], [2.397, 10.082, 11.192], [2.975, 1.057, 10.87], [7.415, 8.677, 5.933], [9.049, 9.297, 11.769], [10.036, 2.829, 9.998], [3.2, 1.052, 9.265], [9.21, 0.554, 8.065], [8.287, 7.394, 8.308], [0.217, 2.517, 11.457], [6.299, 2.237, 5.675], [8.869, 8.301, 5.288], [2.198, 8.595, 10.587], [10.222, 1.77, 7.596], [8.158, 4.737, 11.704], [3.315, 4.976, 16.374], [6.846, 4.539, 12.639], [7.6, 8.695, 7.575], [8.954, 0.352, 9.654], [2.43, 9.941, 7.2], [9.692, 5.183, 11.599], [6.644, 2.425, 18.276], [6.228, 5.091, 19.184], [3.914, 9.634, 13.908], [6.245, 8.965, 22.7], [2.376, 3.038, 16.296], [2.64, 5.274, 19.017], [2.747, 8.968, 22.702], [0.736, 3.29, 15.104], [10.162, 8.056, 18.457], [1.238, 9.615, 17.948], [10.054, 0.262, 18.913], [4.492, 6.562, 20.698], [6.207, 4.817, 16.823], [9.054, 1.864, 16.581], [4.49, 2.564, 22.274], [9.743, 6.526, 22.659], [0.993, 9.287, 20.889], [2.743, 3.713, 22.712], [8.794, 4.646, 16.528], [6.241, 1.272, 22.645], [8.965, 7.372, 15.488], [2.744, 10.402, 21.168], [0.986, 1.316, 20.689], [6.245, 10.403, 21.172], [4.489, 1.312, 20.688], [0.783, 3.803, 17.591], [9.745, 10.406, 21.175], [9.745, 8.97, 22.707], [9.597, 5.293, 19.077], [4.494, 9.285, 20.883], [7.994, 1.316, 20.693], [4.495, 7.818, 22.278], [0.536, 2.166, 18.863], [7.812, 4.241, 18.36], [0.991, 2.564, 22.279], [0.366, 7.844, 14.979], [6.238, 3.713, 22.702], [0.801, 6.209, 18.562], [6.018, 8.516, 17.312], [7.249, 6.055, 15.7], [7.996, 7.819, 22.279], [7.586, 7.205, 17.62], [6.242, 5.153, 21.178], [2.742, 5.154, 21.184], [2.975, 7.032, 16.496], [2.486, 7.179, 14.512], [0.994, 7.82, 22.284], [9.742, 1.274, 22.649], [2.505, 9.26, 16.213], [3.853, 2.886, 17.923], [2.895, 0.065, 19.004], [9.744, 5.156, 21.185], [7.997, 6.564, 20.697], [4.618, 1.111, 18.548], [1.454, 1.337, 17.307], [6.225, 10.416, 18.991], [7.994, 4.038, 20.892], [7.998, 9.287, 20.886], [4.634, 7.046, 17.706], [2.744, 6.525, 22.655], [7.16, 0.643, 11.713], [2.739, 1.271, 22.64], [0.993, 4.04, 20.897], [6.247, 6.523, 22.649], [8.08, 1.027, 18.276], [3.294, 1.599, 15.252], [4.489, 4.036, 20.887], [7.992, 2.567, 22.279], [9.741, 3.715, 22.711], [4.522, 4.905, 18.128], [0.97, 6.521, 16.468], [0.99, 6.567, 20.701], [3.623, 10.422, 15.467], [9.175, 2.739, 18.928], [10.443, 9.257, 16.307], [7.302, 4.914, 14.117], [7.865, 9.699, 17.178], [6.023, 7.697, 15.558], [8.982, 8.31, 17.154], [2.15, 7.85, 18.242], [1.001, 9.01, 13.504], [9.946, 3.336, 16.256], [4.874, 10.347, 16.766], [2.679, 8.508, 13.34]]}, "structure_after_r2SCAN": {"cell_angstrom": [10.5, 10.5, 28.0], "elements": "Si O O Si O O Si O O O O O O O O O O O Si Si O Si O O O O Si Si O O Si O O Si Si O Si O Si Si O O O O Si Si O O O O O O O Si Si O O O Si Si Si O O Si O O O Si O O O Si O O O O Hf O O O O Hf O O O O Hf O O O O O O Hf O Hf O O Hf O O O O Hf Hf Hf Hf Hf O Hf Hf Hf Hf O Hf Hf Hf O Hf O O O O Hf O Hf O O O O O O O O O O Hf O O Hf O Hf O O Ge O O O O O Ge O O Ge O Ge", "tags": "001001101000110110010000100110111011001001111000011011011100100101110101111211211112112222121222212212221121211121221122111221112212122211222112111111111111", "positions_angstrom": [[9.808, 4.388, 6.084], [6.827, 3.411, 7.878], [9.687, 6.64, 12.159], [0.954, 9.727, 6.532], [6.502, 7.398, 5.536], [4.937, 6.87, 9.973], [3.021, 4.514, 9.254], [2.878, 5.903, 8.44], [8.547, 7.572, 9.879], [0.759, 0.532, 5.546], [5.803, 4.938, 6.088], [9.678, 7.114, 7.54], [5.615, 5.547, 12.362], [4.365, 1.11, 11.623], [9.866, 4.404, 7.699], [2.991, 8.319, 9.309], [9.719, 1.278, 12.004], [4.779, 7.23, 7.373], [6.358, 0.833, 6.52], [8.689, 0.247, 11.256], [8.28, 4.0, 5.69], [10.03, 7.358, 5.976], [0.396, 3.266, 5.592], [7.738, 0.859, 7.418], [6.131, 4.622, 10.104], [0.888, 8.255, 5.85], [6.811, 3.658, 6.282], [9.62, 7.9, 11.074], [2.79, 7.555, 11.909], [4.859, 0.7, 7.236], [-0.005, 4.055, 9.124], [0.604, 8.132, 10.466], [6.12, 2.898, 12.41], [3.263, 0.778, 7.67], [5.817, 3.41, 9.109], [3.526, 4.84, 10.781], [3.914, 7.117, 8.716], [10.159, 9.804, 7.554], [5.911, 1.621, 11.437], [6.037, 6.415, 6.731], [4.265, 3.652, 8.697], [0.081, 3.899, 12.245], [6.031, 2.019, 9.873], [1.599, 3.832, 9.075], [5.018, 5.531, 10.872], [0.844, 1.93, 6.396], [7.196, 6.24, 7.89], [6.655, 10.052, 5.539], [10.175, 5.834, 5.41], [1.775, 2.001, 11.366], [10.035, 5.276, 10.086], [2.39, 1.992, 6.96], [2.299, 9.995, 11.23], [2.921, 0.938, 10.874], [7.415, 8.677, 5.933], [9.046, 9.245, 11.766], [10.044, 2.76, 9.989], [3.162, 0.991, 9.27], [9.21, 0.554, 8.065], [8.287, 7.394, 8.308], [0.204, 2.448, 11.458], [6.299, 2.237, 5.675], [8.869, 8.301, 5.288], [2.166, 8.481, 10.703], [10.222, 1.77, 7.596], [8.1, 4.571, 11.893], [3.091, 4.283, 16.701], [6.727, 4.374, 12.731], [7.6, 8.695, 7.575], [8.95, 0.313, 9.646], [2.43, 9.941, 7.2], [9.595, 5.077, 11.642], [6.404, 1.652, 18.603], [6.01, 4.293, 19.499], [3.73, 9.036, 14.213], [6.024, 8.176, 23.022], [2.166, 2.331, 16.643], [2.409, 4.505, 19.354], [2.526, 8.178, 23.024], [0.526, 2.548, 15.424], [9.954, 7.292, 18.765], [1.051, 8.876, 18.296], [9.844, -0.484, 19.242], [4.27, 5.773, 21.02], [5.996, 4.127, 17.122], [8.823, 1.145, 16.93], [4.269, 1.775, 22.596], [9.522, 5.737, 22.981], [0.772, 8.497, 21.211], [2.522, 2.923, 23.034], [8.563, 3.906, 16.8], [6.02, 0.482, 22.967], [8.788, 6.702, 15.789], [2.523, 9.612, 21.491], [0.764, 0.527, 21.011], [6.024, 9.613, 21.494], [4.268, 0.522, 21.01], [0.542, 3.091, 17.918], [9.524, 9.617, 21.497], [9.524, 8.18, 23.029], [9.38, 4.536, 19.385], [4.273, 8.495, 21.205], [7.773, 0.526, 21.015], [4.274, 7.029, 22.601], [0.311, 1.436, 19.208], [7.602, 3.494, 18.651], [0.77, 1.775, 22.601], [0.193, 7.248, 15.295], [6.017, 2.924, 23.024], [0.595, 5.446, 18.845], [5.799, 7.807, 17.712], [7.021, 5.407, 16.028], [7.775, 7.029, 22.602], [7.38, 6.489, 17.933], [6.02, 4.363, 21.5], [2.521, 4.364, 21.506], [2.801, 6.33, 16.735], [2.343, 6.562, 14.71], [0.773, 7.031, 22.606], [9.52, 0.484, 22.972], [2.29, 8.555, 16.511], [3.636, 2.175, 18.264], [2.686, -0.691, 19.329], [9.522, 4.367, 21.507], [7.776, 5.775, 21.019], [4.416, 0.398, 18.875], [1.25, 0.631, 17.663], [5.99, 9.632, 19.317], [7.773, 3.249, 21.214], [7.776, 8.498, 21.209], [4.401, 6.331, 18.049], [2.523, 5.736, 22.977], [7.134, 0.564, 11.66], [2.518, 0.482, 22.962], [0.772, 3.25, 21.219], [6.026, 5.733, 22.972], [7.862, 0.28, 18.618], [3.107, 0.913, 15.628], [4.268, 3.246, 21.209], [7.77, 1.777, 22.601], [9.52, 2.926, 23.033], [4.298, 4.219, 18.467], [0.801, 5.85, 16.7], [0.768, 5.778, 21.023], [3.432, 9.732, 15.802], [8.943, 1.99, 19.27], [10.236, 8.594, 16.66], [7.039, 4.553, 14.276], [7.661, 8.97, 17.524], [5.751, 7.013, 15.936], [8.788, 7.594, 17.465], [1.944, 7.091, 18.521], [0.827, 8.432, 13.81], [9.731, 2.599, 16.568], [4.661, 9.63, 17.106], [2.495, 7.942, 13.591]]}, "run_times": ["melt and quench of 2 cells with the learned potential PET-MAD, 64 runs (156 atoms): 2,518 to 5,607 s each on 4 vCPUs (AMD EPYC, Intel Xeon).", "r²SCAN relaxation, 128 runs (156 atoms): 89 to 1,239 s each on 16 vCPUs (AMD EPYC, Intel Xeon).", "HSE06 single point, 3 runs (156 atoms): 444 to 1,556 s each on 16 vCPUs (AMD EPYC, Intel Xeon)."]}